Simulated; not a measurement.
{"series": "Exchange of hydroxide, oxide or water for L, with a charge of 0, to give As(III) with 1 × L, at a net charge of 0", "what_changes": "the ligand L", "about": "These values are gathered from the members' own records, and the series may have further members that aren't given here. A pair of members is compared in the methods that have both. The methods disagree on it if two put it in opposite orders, each by more than any stated margin, and it's otherwise too close to tell if one is within that margin. Signs are counted likewise. A percentage is null where the mean size is within the margin. Agreement between methods doesn't show that they're right.", "quantities": [{"quantity": "log₁₀ K of exchange, with 12 outer waters", "methods_and_checks": ["Single points in def2-TZVPD and SMD water, with any CCSD(T) in a local approximation (DLPNO) and near its basis limit, on B3LYP-D4's structures and vibrations of the lowest forms that a learned potential proposed, at 25 °C. Any CCSD(T) has ωB97M-V's outer waters. All methods share their arrangements, which scatter by about 6 kJ/mol a solute, so small differences between members may be chance. We found too few measured constants of this sort to check it. As a rough guide, this is the check of our binding constants. Against 553 binding constants that were measured, or follow from measured constants, ωB97M-V's values with 12 outer waters were 2.5 powers of ten off on average (50% of their mean size), with a mean error of +1.8."]}, {"quantity": "log₁₀ K of exchange, with no outer waters", "methods_and_checks": ["Single points in def2-TZVPD and SMD water, with any CCSD(T) in a local approximation (DLPNO) and near its basis limit, on B3LYP-D4's structures and vibrations of the lowest forms that a learned potential proposed, at 25 °C. Each species' form was chosen by ωB97M-V, allowing for outer waters, and so needn't be its lowest without them, or in another method. We found too few measured constants of this sort to check it. As a rough guide, this is the check of our binding constants. Against 553 binding constants that were measured, or follow from measured constants, ωB97M-V's values with no outer waters were 9.3 powers of ten off on average (185% of their mean size), with a mean error of +9.3."]}, {"quantity": "the product's shortest bond from the centre to that ligand, in Å", "methods_and_checks": ["B3LYP-D4 in C-PCM water, with no outer waters. Each species' form was chosen by ωB97M-V, allowing for outer waters, and so needn't be its lowest without them, or in another method."], "members": [{"member": "L-tartrate, as C₄H₆O₆", "note": "In [As(C₄H₄O₆)(OH)].", "B3LYP-D4": 1.828}, {"member": "acetate, as C₂H₄O₂", "note": "In [As(C₂H₃O₂)(OH)₂].", "B3LYP-D4": 1.919}, {"member": "catecholate, as C₆H₆O₂", "note": "In [As(C₆H₄O₂)(OH)].", "B3LYP-D4": 1.851}, {"member": "glycinate, as C₂H₅NO₂", "note": "In [As(C₂H₄NO₂)(OH)₂].", "B3LYP-D4": 2.067}, {"member": "malonate, as C₃H₄O₄", "note": "In [As(C₃H₃O₄)(OH)₂].", "B3LYP-D4": 1.952}, {"member": "oxalate, as C₂H₂O₄", "note": "In [As(C₂O₄)(OH)].", "B3LYP-D4": 1.895}, {"member": "phosphate, as H₃PO₄", "note": "In [As(H₂PO₄)(OH)₂].", "B3LYP-D4": 1.892}, {"member": "silicate, as H₄SiO₄", "note": "In [As(H₃SiO₄)(OH)₂].", "B3LYP-D4": 1.813}]}]}